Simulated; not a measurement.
{"formula": "KCu3Te2", "space_group": "C2/m", "property": "point defect", "of": {"defect": "Te vacancy", "site": ["Te", "4i", 0.4782, 0, 0.7513]}, "method": {"name": "r²SCAN supercell at one k-point, searched from several starting structures in PBEsol, corrected for its size, and set against HSE06's band edges", "program": "VASP 6.6.1, with our DFT code for the band edges and the permittivity, and pydefect 0.10.1 for the correction", "known_error": "Seven anion vacancies' levels were 0.6 eV from measured ones on average; formation energies were 0.5 eV off for Schottky and Frenkel pairs, nearly all in halides, and a like calculation of neutral oxygen vacancies was 0.8 eV off."}, "notes": ["The band edges are HSE06's, by our DFT code, 1.4 eV apart. Aligned by the mean electrostatic potential, HSE06's valence-band top lies 0.41 eV below r²SCAN's, and its conduction-band bottom 0.07 eV above r²SCAN's, whose gap is 0.88 eV with the supercell's settings. These values leave out spin–orbit coupling, which narrows the ground state's gap by 0.06 eV. Unless it is said below, a deep level stays put while those edges move, so its depth changes by that edge's shift.", "The remaining notes are on the crystal's structure and ground state.", "r²SCAN puts Cu's and Ag's filled d levels too high, so such a compound's gap is typically 0.6 to 1.1 eV too narrow, and can close."], "caution": "Some of these results are doubtful; see the notes after them.", "values": {"stable_charges": null, "transition_levels": null, "formation_energy_with_fermi_level_at_valence_band_top_eV": null, "formation_energy_with_fermi_level_in_mid_gap_eV": null}, "structure": {"cell": {"a": 16.455, "b": 4.233, "c": 8.694, "beta": 111.02}, "sites": [["K", "4i", 0.1312, 0, 0.0438], ["Cu", "4i", 0.0863, 0, 0.4147], ["Cu", "4i", 0.3004, 0, 0.5227], ["Cu", "4i", 0.4173, 0, 0.4094], ["Te", "4i", 0.2034, 0, 0.6993], ["Te", "4i", 0.4782, 0, 0.7513]], "relaxed_in": "r²SCAN", "starting_structure": "a measured one from the Crystallography Open Database"}, "ground_state": {"method": "r²SCAN", "program": "our DFT code", "energy_above_hull_meV_per_atom": 20, "magnetic_order": "none"}, "notes_on_the_results": {"notes": ["Charges from +2 to 0 were calculated, in a supercell of 48 atoms whose images lie 9.8 Å apart. There, at one mean-value k-point, away from Γ, VASP relaxed six defect structures with PBEsol, and then, with r²SCAN, the best at each charge that the defect held. A relaxation stops, often at its first step in the second functional, once it is predicted to gain under 4 meV more in the first or 8 meV in the second, and that gain is counted. One that runs out of steps may have up to 50 meV left. The size correction (after Kumagai and Oba) uses a static permittivity taken as 10 to 20 by axis. In our DFT code's perturbation theory with r²SCAN a polar vibration is too near zero in frequency to fix the permittivity, and that vibration is taken as real and very soft. Of two sites it is on the one that is lowest at a charge of +2, by 0.07 eV in PBEsol. Its other charges were started only there, and on another site its levels may differ.", "The defect's levels aren't settled, since at a charge of 0 the whole cell rearranged. Started from the same rearrangement, the perfect supercell gains nothing that matters in PBEsol, so the rearrangement is the defect's own, and reaches too far for this cell.", "These further numbers aren't settled. A state at a charge of 0 isn't counted, since the whole cell rearranged. r²SCAN has only that state, and so no level. The formation energy in mid-gap is then 1.56 eV, under the conditions of growth that favour the defect most.", "The test by which the rearrangement is called the defect's own counts from a perfect supercell that had already rearranged with no defect. By PBEsol, that cell's atoms had moved by 0.28 Å in the root mean square, and it had fallen by 0.26 eV (5 meV per atom). So at the search's rough settings the crystal itself isn't stable, and the rearrangement may not be the defect's own."]}, "run_times": {"this_property": ["Our DFT code, r²SCAN single point (12 atoms, 36 k-points): 8 s on 4 vCPUs (Intel Xeon 6975P-C).", "Our DFT code, HSE06 single point with band energies (12 atoms, 60 k-points, bands at 3 k-points): 1.7 min on 16 vCPUs (AMD EPYC 9R45).", "Our DFT code, HSE06 single point (12 atoms, 60 k-points): 71 s on 16 vCPUs (AMD EPYC 9R45).", "Our DFT code, r²SCAN single point with band energies (12 atoms, 80 k-points, bands at 4 k-points): 5 s on 16 vCPUs (Intel Xeon).", "Our DFT code, r²SCAN DFPT Γ-point phonons, permittivity and Born charges with their ground state (12 atoms, 96 k-points, further k-points of its own for the field's response): 2.1 min on 16 vCPUs (Intel Xeon).", "pydefect, finite-size charge corrections, 4 runs: 2 to 3 s each on 4 vCPUs (AMD EPYC), summing to 9 s.", "Its runs, timed or not, include those on the perfect crystal, and any on an element, but not those behind its hull of competing phases."]}}